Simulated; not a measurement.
{"formula": "ScTi5N4", "space_group": "C2/m", "property": "surface energy and work function", "of": {"face": "(1 1 -2)", "termination": "ScTi5N4, with ScTi5N4 at 2.16 Å beneath it as cut"}, "method": {"name": "r²SCAN on a slab", "program": "dft", "known_error": "In our r²SCAN tests, work functions were 0.2 eV too low on average and up to 0.7 (37 faces of 16 crystals), and five elements' mean surface energies within 21% of measurement; compounds' are untested."}, "notes": ["The surface stress is rough: in our test on one face of a metal, it went from 0.8 to 1.9 N/m with the mesh and the thickness.", "The cut breaks 31.5 Ti–Ti (2.86 to 3.30 Å), 11.1 Sc–Ti (2.94 to 3.08 Å), 11.1 Ti–N (2.08 to 2.11 Å), 3.7 Sc–N (2.22 Å) and 1.9 Sc–Sc (3.05 Å) bonds per nm², for the two new faces together.", "The slab is bare and stoichiometric. A learned potential (PET-OMat) chose its cut and starting positions, from which r²SCAN relaxed it. A reconstruction may have been missed, and no other thickness was tried."], "structure": {"cell": {"a": 12.901, "b": 3.045, "c": 6.152, "beta": 105.17}, "sites": [["Sc", "2a", 0, 0, 0], ["Ti", "2c", 0, 0, 0.5], ["Ti", "4i", 0.3268, 0, 0.6802], ["Ti", "4i", 0.3366, 0, 0.1496], ["N", "4i", 0.172, 0, 0.0894], ["N", "4i", 0.4944, 0, 0.7346]], "relaxed_in": "r²SCAN", "starting_structure": "a calculated one from the Alexandria database", "slab": {"atoms": 50, "thickness_A": 10.8, "surface_cell": {"a": 6.63, "b": 8.66, "gamma": 70.0}}}, "values": {"surface_energy_J_per_m2": 1.72, "work_function_eV": 3.25, "tensile_surface_stress_averaged_over_directions_N_per_m": 2.8, "outer_atoms_move_out_from_slab_middle_A": {"Ti": {"least": -0.17, "greatest": -0.05}, "N": {"least": 0.04, "greatest": 0.14}, "Sc": 0.03}}, "ground_state": {"method": "r²SCAN", "program": "dft", "energy_above_hull_meV_per_atom": 67, "magnetic_order": "none"}, "run_times": {"this_property": ["The learned potential PET-OMat, first guess at the structure, which DFT may not use (10 atoms): 14 s on 4 vCPUs (Intel Xeon).", "The learned potential PET-OMat, screening and relaxations of candidate slabs, 3 runs (at most 112 atoms): from 32 s (1 face) to 6.9 min (17 faces) on 16 vCPUs (AMD EPYC), summing to 8.4 min.", "r²SCAN relaxation in a fixed cell, 3 runs (cell with vacuum, 6 steps): from 69 s (50 atoms, 30 k-points) to 2.6 min (60 atoms, 36 k-points) on 16 vCPUs, summing to 6.0 min.", "r²SCAN relaxation in a fixed cell (30 atoms, 72 k-points, cell with vacuum, 6 steps): 5 s on one H100 GPU.", "r²SCAN single point, 7 runs: from 33 s (20 atoms, 891 k-points) to 3.3 min (60 atoms, 81 k-points, cell with vacuum) on 16 vCPUs, summing to 11 min.", "r²SCAN single point (10 atoms, 1,782 k-points): 73 s on 4 vCPUs (Intel Xeon 6975P-C).", "Together these used 6.8 vCPU-hours and 5 s of an H100.", "These runs were for 4 cuts of its faces together."]}}